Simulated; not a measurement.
{"formula": "Cs2AuF6", "space_group": "C2/m", "property": "Mössbauer parameters", "of": {"nucleus": "197Au"}, "method": {"name": "r²SCAN", "program": "dft", "known_error": "Those of linear gold(I) were 11 to 38% too small, and those of square-planar gold(III) up to 1.9 mm/s off, most of all where the measured one is near zero. These runs use the DFT code's usual PAW data, as the ground state did."}, "notes": ["The hyperfine field rests on the calculated magnetic order, leaves out its orbital and dipolar parts, which can be as large, and isn't given as a value. It has hardly been tested at this nucleus, and may be several times off.", "Spin–orbit coupling is left out, which can move the gradients at and beside Au. In our tests it moved some heavy elements' by next to nothing, and Bi's in Bi₂Se₃ by over half.", "The gradients are those of the magnetic state, whose order, uneven filling of the orbitals or slight distortion can give a site a gradient or an asymmetry that the structure's symmetry forbids.", "The remaining notes are on the crystal's structure and ground state.", "r²SCAN can choose the wrong magnetic order, or give one to a crystal that really has none."], "caution": "The crystal's structure or ground state is in some doubt; see the notes after the results.", "values": {"sites": {"Au": {"isomer_shift_mm_per_s": null, "quadrupole_splitting_mm_per_s": -2.79, "Vzz_1e21_V_per_m2": -26.3, "asymmetry": 0.06, "Vzz_axis": "towards a neighbouring F", "contact_hyperfine_field_T": null}}}, "structure": {"cell": {"a": 11.167, "b": 6.166, "c": 5.008, "beta": 89.84}, "sites": [["Cs", "4i", 0.3285, 0, 0.7084], ["Au", "2a", 0, 0, 0], ["F", "4i", 0.1686, 0, 0.2138], ["F", "8j", 0.0699, 0.2273, 0.7801]], "relaxed_in": "r²SCAN", "starting_structure": "a calculated one from the Alexandria database"}, "ground_state": {"method": "r²SCAN", "program": "dft", "energy_above_hull_meV_per_atom": 0, "magnetic_order": "antiferromagnetic"}, "notes_on_the_results": {"notes": ["The parameters are for atoms at rest. Velocities are for the γ ray of 77.3 keV. The splitting has the sign of eQVzz, for the ground level's tabulated quadrupole moment Q of +547 mb (Stone, IAEA, INDC(NDS)-0833, 2021).", "At Au the isomer shift comes out as −1.28 mm/s.", "At Au the calculation gives a contact hyperfine field of size 42.2 T.", "By Löwdin's projections in the DFT code, Au's d orbitals hold 8.55 electrons, and dxy + dx²−y² − (dxz + dyz)/2 − dz² is −0.48, with z along the axis of Vzz. These counts move charge from anions to cations, so they compare only between sites with like neighbours, and to about 0.03 electron. A positive imbalance makes Vzz more positive, but uneven p orbitals, which aren't counted, often outweigh it.", "The isomer shift is against a source in Pt, from the density at the nucleus by a straight line that is fitted to the measured shifts of 12 sites. It misses those by nearly a fifth of their range, so the shift isn't given as a value.", "The remaining notes are on the crystal's structure and ground state.", "Without a U, the gap in r²SCAN of a compound with moments on an open d shell can be several times too narrow."]}, "run_times": {"this_property": ["r²SCAN single point with electric field gradients (18 atoms, 120 k-points, spin-polarised): 2.1 min on 4 vCPUs (Intel Xeon).", "r²SCAN single point (18 atoms, 120 k-points, spin-polarised): 18 s on 16 vCPUs (AMD EPYC).", "Together these used 13 vCPU-minutes."]}}